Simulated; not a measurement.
{"formula": "Rb3NaFe2Cl8", "space_group": "C2/m", "property": "magnetic ground state among collinear orders", "method": {"name": "r²SCAN+U+rVV10 (U = 2.5 eV on Fe)", "program": "dft", "known_error": "On oxides and halides with a U in our tests, it told rightly whether a magnet has a net moment or is an antiferromagnet in 158 of 184, missed measured ordered moments by 0.3 μB on average, and gave an order to 10 of 11 that really have none. Its competing phases and elements may have used any of our builds. Put on one zero, their energies agreed within 0.13 meV per atom in nine of ten, but about one magnetic run in fifty ended in another state."}, "notes": ["The moments are spins alone, and a site's is that within a sphere whose radius is about 0.4 of its atom's shortest bond.", "A label such as Cl2 counts that element's sites, in the structure's order.", "In our tests on five chlorides and bromides, the gap in r²SCAN with a U was up to 1.5 eV too narrow.", "With a U, an order of the d orbitals can distort a crystal far more than it really does."], "caution": "Some of these results are doubtful; see the notes after them.", "values": {"magnetic_order": "antiferromagnetic", "kind_of_order_is_decided_in_this_method": true, "net_moment_μB_per_formula_unit": 0.0, "site_moments_μB": {"Fe": [3.46, -3.46], "Cl2": [0.05, -0.05], "Cl1": [0.03, -0.03], "Cl3": [0.04, -0.04]}, "list_of_orders": [{"order": "the ground state's order (spins opposed in all of the Fe–Fe pairs at 5.40 Å, none at 5.58 Å, all at 6.90 Å and none at 6.93 Å)", "energy_meV_per_magnetic_atom": -1.2}, {"order": "spins opposed in all of the Fe–Fe pairs at 5.40 Å, none at 5.58 Å, none at 6.90 Å and all at 6.93 Å", "energy_meV_per_magnetic_atom": -1.2}, {"order": "spins opposed in half of the Fe–Fe pairs at 5.40 Å, all at 5.58 Å, all at 6.90 Å and half at 6.93 Å", "energy_meV_per_magnetic_atom": -1.1}, {"order": "spins opposed in half of the Fe–Fe pairs at 5.40 Å, none at 5.58 Å, all at 6.90 Å and half at 6.93 Å", "energy_meV_per_magnetic_atom": -1.1}, {"order": "parallel spins", "energy_meV_per_magnetic_atom": 0}]}, "structure": {"cell": {"a": 12.476, "b": 7.174, "c": 9.085, "beta": 91.18}, "sites": [["Rb", "2a", 0, 0, 0], ["Rb", "4i", 0.3402, 0, 0.6175], ["Na", "2c", 0, 0, 0.5], ["Fe", "4i", 0.3303, 0, 0.1954], ["Cl", "4i", 0.1714, 0, 0.3282], ["Cl", "4i", 0.2907, 0, 0.9528], ["Cl", "8j", 0.0748, 0.2542, 0.698]], "relaxed_in": "r²SCAN+U+rVV10 (U = 2.5 eV on Fe)", "starting_structure": "a calculated one from the Alexandria database"}, "ground_state": {"method": "r²SCAN+U+rVV10", "program": "dft", "energy_above_hull_meV_per_atom": 54}, "notes_on_the_results": {"notes": ["By their coarse meshes of k-points, the list's energies can be several meV off.", "The crystal's relaxation began in space group P-3m1 with 14 atoms in the primitive cell, and didn't keep that symmetry.", "Spins are opposed in all of the Fe–Fe pairs at 5.40 Å and in none at 5.58 Å.", "This is the lowest state found from 13 collinear starts. The list's distances and energies, per Fe, are from rougher runs with fewer k-points, on the structure relaxed from parallel spins. With the full k-points, and relaxed only where that promised a gain, this state lies 1.2 meV per Fe below parallel spins. Relaxing this order promised next to no gain, so its structure is the one to which the parallel start relaxed. The list leaves out further states, from −0.9 up.", "The electrons with a U may settle in several states, and this is the lowest that a search found in this cell. The orbitals with a U have less symmetry than the starting structure, and the atoms were free to follow. A run that starts from free atoms' orbitals, with high parallel spins, ends instead in a metal. That lies 105 meV per atom above the lowest state that a search of the orbitals finds, with both on a starting guess that a learned potential had relaxed and DFT hadn't."]}}